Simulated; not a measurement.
{"formula": "Cu2PdGeS4", "space_group": "I-42m", "property": "relaxed structure and formation energy", "method": {"name": "r²SCAN", "program": "dft", "known_error": "On compounds other than oxides and halides in our tests, it missed measured formation enthalpies by 0.06 eV per atom and volumes by 1.6% on average. Its competing phases and elements may have used any of our builds. Put on one zero, their energies agreed within 0.13 meV per atom in nine of ten, but about one magnetic run in fifty ended in another state."}, "notes": ["A learned potential took the relaxation's first steps, and DFT finished it. No distortion of lower symmetry was looked for, except any that an order of spins or orbitals brings, so the crystal may be unstable against one.", "The hull is built from a list of measured and predicted phases of these elements, in the same method. Most of those were relaxed by a learned potential and then loosely by DFT, which in a few left the potential's cell as it was.", "In our tests the cohesive energies of 22 transition metals missed by 0.4 eV per atom on average, and a compound carries its elements' errors in proportion.", "The states at the Fermi level are averaged over about 0.1 eV.", "Our list of phases has no other structure of this formula, so none was compared."], "values": {"formation_energy_eV_per_atom": -0.338, "energy_above_hull_meV_per_atom": 102, "cohesive_energy_eV_per_atom": 3.79, "band_gap_eV": 0.0, "states_at_fermi_level_per_eV_per_atom": 0.54, "unenhanced_sommerfeld_coefficient_mJ_per_K2_per_mol_of_atoms": 1.26, "density_g_per_cm3": 4.86, "volume_Å3_per_atom": 18.56, "magnetic_order": "none", "dimensions_of_bonding": 3, "is_polar": false, "nearest_neighbours_Å": {"Ge–S": 2.24, "Cu–S": 2.29, "Pd–S": 2.38}, "neighbours": {"Cu": "4 S at 2.29 Å [CuS₄ tetrahedron, angles 106 to 116°]", "Pd": "4 S at 2.38 Å [PdS₄ tetrahedron, angles 106 to 116°]", "Ge": "4 S at 2.24 Å [GeS₄ tetrahedron]", "S": "1 Ge at 2.24 Å, 2 Cu at 2.29 Å and 1 Pd at 2.38 Å"}, "shortest_distances_of_other_pairs_Å": {"Cu–Pd": 3.69, "Cu–Ge": 3.69, "Cu–Cu": 3.87, "Pd–Ge": 3.87}, "lowest_mixture_of_other_formulas": [{"formula": "Cu3GeS4", "space_group": "I-42m", "share_of_atoms": 0.667, "formation_energy_eV_per_atom": -0.429, "structure_is_from": "Alexandria"}, {"formula": "PdS", "space_group": "P4_2/m", "share_of_atoms": 0.167, "formation_energy_eV_per_atom": -0.467, "structure_is_from": "the Materials Project"}, {"formula": "PdGeS3", "space_group": "C2/m", "share_of_atoms": 0.104, "formation_energy_eV_per_atom": -0.436, "structure_is_from": "the Materials Project"}, {"formula": "PdGeS", "space_group": "Pca2_1", "share_of_atoms": 0.062, "formation_energy_eV_per_atom": -0.491, "structure_is_by_analogy": true}], "energy_above_that_mixture_meV_per_atom": 102}, "structure": {"cell": {"a": 5.467, "c": 9.937}, "sites": [["Cu", "4d", 0, 0.5, 0.25], ["Pd", "2a", 0, 0, 0], ["Ge", "2b", 0, 0, 0.5], ["S", "8i", 0.2388, 0.2388, 0.3725]], "relaxed_in": "r²SCAN", "before_relaxation": {"source": "a calculated one from the Alexandria database", "space_group": "I-42m", "cell": {"a": 5.476, "c": 10.188}, "sites": [["Cu", "4d", 0, 0.5, 0.25], ["Pd", "2a", 0, 0, 0], ["Ge", "2b", 0, 0, 0.5], ["S", "8i", 0.2406, 0.2406, 0.3718]]}}, "notes_on_the_results": {"notes": ["Through its 4 S, Cu shares corners with 4 Cu (Cu–S–Cu 115°), 4 Pd and 4 Ge. Through its 4 S, Pd shares corners with 8 Cu and 4 Ge. Through its 4 S, Ge shares corners with 8 Cu and 4 Pd.", "The formation energy is relative to fcc Cu, fcc Pd (ferromagnetic in r²SCAN, unlike the real metal; the moments lower that metal by about 10 meV per Pd atom), diamond Ge and orthorhombic S₈.", "No lower state came from starting with parallel or opposed spins. The first, coarse run had moments, which died in the relaxation."]}, "run_times": {"relaxation_and_ground_state": ["The learned potential PET-MAD, first guess at the structure, which DFT may not use (8 atoms): 12 s on 4 vCPUs (AMD EPYC).", "r²SCAN single point, 8 runs: from 8 s (8 atoms, 256 k-points, light settings) to 34 s (16 atoms, 128 k-points, spin-polarised, light settings) on 4 vCPUs (AMD EPYC), summing to 2.2 min.", "r²SCAN single point (16 atoms, 128 k-points, spin-polarised, light settings): 18 s on 16 vCPUs (AMD EPYC).", "r²SCAN relaxation, 2 runs (8 atoms, 245 k-points, spin-polarised, 6 steps): 18 to 21 s each on 16 vCPUs (AMD EPYC).", "r²SCAN single point with band energies (8 atoms, 288 k-points, bands at 153 k-points): 32 s on 4 vCPUs (AMD EPYC).", "Together these used 27 vCPU-minutes."]}}